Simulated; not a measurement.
{"formula": "Pr2TiO5", "space_group": "Pnma", "property": "phonon spectrum", "method": {"name": "harmonic phonons by finite displacements in r²SCAN", "program": "Our DFT code for the forces and phonopy 4.13 for the interpolation, with our own scripts for the force constants and sums", "known_error": "In our tests of r²SCAN on insulators without moments, the highest optical frequency at Γ, without any longitudinal shift, was typically 1.3% from the measured one (91 crystals) and the entropy at 298 K 1.2% (62), with nine in ten within about 6 and 4%, but one soft polar mode was 30% too low."}, "notes": ["The force constants are from frozen waves at 8 distinct wavevectors, on a superlattice that is at least 7 Å across.", "The LO–TO splitting is from Born charges and ε∞ found by perturbation theory in our DFT code with r²SCAN.", "The optical frequencies at Γ are without the shift of the longitudinal modes.", "On a superlattice under 10 Å across the displacements may be off by 5% or more, since it has few of the long waves on which they rest.", "The sums over the modes are given whether or not the crystal survives to each temperature, and leave out anharmonicity and thermal expansion.", "The sums also lack the part of the 4f electrons that are held in the core.", "An instability between the calculated wavevectors could be missed, as could a weak one to a uniform strain.", "The Debye temperature is that of a Debye spectrum with the same mean frequency, and can lie far from the usual one, which rests on the sound waves.", "The dispersion's lines are in the reciprocal axes of the conventional cell, and run from Γ up to the wave that doubles the primitive cell. A point with * is interpolated, which is least sure for the lowest branches, and can make a real mode imaginary. At ζ = 0 the longitudinal modes have their shift for that direction. On a superlattice under 10 Å across, a low mode with * can be off by half or more, as one was in our test of HfVGe. Only the lowest and the highest modes are listed, and … stands for the rest.", "Wavevectors q are in the reciprocal axes of the conventional cell.", "Our tests of these vibrations against measurement had no crystal with a partly filled 4f shell in the core.", "The remaining notes are on the crystal's structure and ground state.", "Pr is calculated as trivalent, with its 4f electrons held in the core, so their moment and levels are left out. Its PAW file is pslibrary's, regenerated with an added f projector that was set by agreement with VASP.", "Pr's filled 4f level can really lie above the anions' bands, and narrow the gap greatly.", "The gap in r²SCAN is usually too narrow, unless a real 4f level lies inside it."], "structure": {"cell": {"a": 10.866, "b": 3.878, "c": 11.531}, "sites": [["Pr", "4c", 0.1031, 0.25, 0.2186], ["Pr", "4c", 0.138, 0.25, 0.5562], ["Ti", "4c", 0.1852, 0.25, 0.8744], ["O", "4c", 0.0264, 0.25, 0.8392], ["O", "4c", 0.2229, 0.25, 0.0338], ["O", "4c", 0.2641, 0.25, 0.3772], ["O", "4c", 0.2695, 0.25, 0.7299], ["O", "4c", 0.4907, 0.25, 0.1036]], "relaxed_in": "r²SCAN", "starting_structure": "a calculated one from the Materials Project"}, "values": {"has_imaginary_modes": false, "highest_frequency_cm-1": 863, "optical_frequencies_at_gamma_cm-1": [59, 71, 79, 80, 84, 86, 91, 93, 98, 104, 105, 109, 109, 110, 113, 128, 131, 132, 136, 136, 141, 148, 154, 158, 167, 184, 185, 193, 206, 213, 225, 227, 227, 233, 241, 244, 251, 256, 266, 267, 277, 277, 278, 282, 286, 297, 300, 311, 321, 323, 329, 331, 336, 342, 349, 349, 356, 365, 371, 372, 387, 392, 419, 420, 435, 435, 439, 443, 443, 449, 449, 451, 467, 482, 487, 492, 515, 532, 533, 539, 540, 547, 549, 602, 647, 656, 675, 686, 700, 784, 805, 824, 842], "highest_longitudinal_frequency_at_gamma_cm-1": 863, "frequencies_at_zone_boundary_cm-1": {"q = (0, 0, 1/2)": [43, 43, 50, 50, 65, 65, 82, 82, 92, 92, 100, 100, 100, 100, 109, 109, 114, 114, 129, 129, 131, 131, 140, 140, 156, 156, 161, 161, 181, 181, 202, 202, 216, 216, 227, 227, 236, 236, 256, 256, 266, 266, 273, 273, 274, 274, 288, 288, 293, 293, 322, 322, 334, 334, 335, 335, 345, 345, 359, 359, 369, 369, 386, 386, 403, 403, 431, 431, 432, 432, 438, 438, 447, 447, 471, 471, 486, 486, 505, 505, 536, 536, 537, 537, 585, 585, 650, 650, 675, 675, 708, 708, 791, 791, 839, 839], "q = (1/2, 0, 1/2)": [44, 44, 61, 61, 61, 61, 75, 75, 90, 90, 100, 100, 111, 111, 111, 111, 117, 117, 130, 130, 133, 133, 135, 135, 153, 153, 155, 155, 181, 181, 197, 197, 221, 221, 226, 226, 244, 244, 249, 249, 273, 273, 274, 274, 277, 277, 288, 288, 289, 289, 322, 322, 324, 324, 335, 335, 345, 345, 358, 358, 365, 365, 396, 396, 417, 417, 426, 426, 431, 431, 432, 432, 453, 453, 468, 468, 480, 480, 505, 505, 536, 536, 536, 536, 588, 588, 641, 641, 666, 666, 685, 685, 807, 807, 850, 850], "q = (1/2, 0, 0)": [46, 46, 51, 51, 66, 66, 81, 81, 86, 86, 86, 86, 96, 96, 117, 117, 118, 118, 133, 133, 134, 134, 135, 135, 159, 159, 161, 161, 176, 176, 200, 200, 221, 221, 232, 232, 244, 244, 251, 251, 266, 266, 266, 266, 279, 279, 292, 292, 304, 304, 322, 322, 326, 326, 333, 333, 346, 346, 353, 353, 364, 364, 384, 384, 420, 420, 431, 431, 437, 437, 443, 443, 452, 452, 466, 466, 486, 486, 503, 503, 532, 532, 540, 540, 548, 548, 649, 649, 662, 662, 690, 690, 807, 807, 855, 855], "q = (0, 1/2, 1/2)": [88, 88, 97, 97, 102, 102, 111, 111, 114, 114, 117, 117, 126, 126, 132, 132, 149, 149, 154, 154, 174, 174, 183, 183, 195, 195, 197, 197, 236, 236, 239, 239, 241, 241, 256, 256, 262, 262, 271, 271, 292, 292, 295, 295, 299, 299, 305, 305, 308, 308, 317, 317, 338, 338, 348, 348, 350, 350, 361, 361, 373, 373, 382, 382, 407, 407, 411, 411, 435, 435, 435, 435, 459, 459, 467, 467, 487, 487, 493, 493, 553, 553, 553, 553, 597, 597, 605, 605, 681, 681, 689, 689, 775, 775, 777, 777], "q = (0, 1/2, 0)": [88, 88, 92, 92, 98, 98, 114, 114, 115, 115, 118, 118, 121, 121, 129, 129, 149, 149, 161, 161, 174, 174, 178, 178, 197, 197, 201, 201, 235, 235, 237, 237, 240, 240, 257, 257, 262, 262, 269, 269, 292, 292, 295, 295, 298, 298, 303, 303, 314, 314, 325, 325, 345, 345, 346, 346, 351, 351, 359, 359, 363, 363, 384, 384, 405, 405, 408, 408, 426, 426, 434, 434, 458, 458, 463, 463, 510, 510, 517, 517, 531, 531, 542, 542, 602, 602, 603, 603, 681, 681, 689, 689, 775, 775, 777, 777], "q = (1/2, 1/2, 0)": [93, 93, 93, 93, 105, 105, 105, 105, 116, 116, 116, 116, 127, 127, 127, 127, 149, 149, 149, 149, 184, 184, 184, 184, 194, 194, 194, 194, 236, 236, 236, 236, 251, 251, 251, 251, 264, 264, 264, 264, 294, 294, 294, 294, 300, 300, 300, 300, 320, 320, 320, 320, 344, 344, 344, 344, 356, 356, 356, 356, 374, 374, 374, 374, 407, 407, 407, 407, 430, 430, 430, 430, 462, 462, 462, 462, 514, 514, 514, 514, 536, 536, 536, 536, 603, 603, 603, 603, 685, 685, 685, 685, 776, 776, 776, 776], "q = (1/2, 1/2, 1/2)": [94, 94, 94, 94, 106, 106, 106, 106, 116, 116, 116, 116, 126, 126, 126, 126, 152, 152, 152, 152, 182, 182, 182, 182, 192, 192, 192, 192, 236, 236, 236, 236, 251, 251, 251, 251, 266, 266, 266, 266, 294, 294, 294, 294, 301, 301, 301, 301, 313, 313, 313, 313, 345, 345, 345, 345, 353, 353, 353, 353, 378, 378, 378, 378, 409, 409, 409, 409, 434, 434, 434, 434, 464, 464, 464, 464, 490, 490, 490, 490, 553, 553, 553, 553, 601, 601, 601, 601, 685, 685, 685, 685, 776, 776, 776, 776]}, "dispersion_cm-1": {"(ζ, 0, 0)": {"ζ = 0": [0, 0, 0, 59, 71, 79, 80, 85, 86, 91, 94, 98, 104, 105, 109, 110, 110, "…", 702, 784, 824, 842, 863], "ζ = 1/4*": [24, 26, 43, 61, 66, 72, 74, 82, 86, 87, 87, 95, 102, 107, 107, "…", 697, 792, 819, 847, 861], "ζ = 1/2": [46, 46, 51, 51, 66, 66, 81, 81, 86, 86, 86, 86, 96, 96, 117, 117, 118, 118, 133, 133, 134, 134, 135, 135, 159, 159, 161, 161, 176, 176, "…", 649, 649, 662, 662, 690, 690, 807, 807, 855, 855]}, "(0, ζ, 0)": {"ζ = 0": [0, 0, 0, 59, 71, 79, 80, 85, 86, 91, 93, 98, 104, 105, 109, 110, 111, "…", 700, 784, 805, 824, 842], "ζ = 1/4*": [69, 70, 75, 84, 88, 88, 97, 99, 101, 105, 110, 112, 118, 125, 127, "…", 688, 778, 784, 794, 802], "ζ = 1/2": [88, 88, 92, 92, 98, 98, 114, 114, 115, 115, 119, 119, 121, 121, 129, 129, 149, 149, 161, 161, 174, 174, 178, 178, 197, 197, 201, 201, 235, 235, "…", 603, 603, 681, 681, 689, 689, 775, 775, 777, 777]}, "(0, 0, ζ)": {"ζ = 0": [0, 0, 0, 59, 71, 79, 80, 85, 86, 91, 93, 98, 104, 105, 109, 109, 110, 116, "…", 712, 784, 805, 824, 849], "ζ = 1/4*": [22, 26, 40, 62, 63, 68, 79, 88, 91, 91, 92, 97, 104, 109, 109, 109, "…", 711, 785, 799, 830, 846], "ζ = 1/2": [43, 43, 50, 50, 65, 65, 82, 82, 92, 92, 100, 100, 100, 100, 109, 109, 114, 114, 129, 129, 131, 131, 140, 140, 156, 156, 161, 161, 181, 181, "…", 650, 650, 675, 675, 708, 708, 791, 791, 839, 839]}}, "density_of_states": {"bin_width_cm-1": 50, "percent_of_modes": [1, 8, 12, 10, 8, 10, 11, 9, 7, 7, 6, 2, 2, 4, 0, 3, 1, 0]}, "mean_frequency_cm-1": 333, "mean_frequency_by_element_cm-1": {"Pr": 141, "Ti": 350, "O": 406}, "debye_temperature_of_the_mean_frequency_K": 638, "widest_gap_cm-1": 63, "branch_groups": [{"branches": 92, "range_cm-1": [0, 712], "kinetic_energy_percent": {"O": 62, "Pr": 26, "Ti": 12}}, {"branches": 4, "range_cm-1": [775, 863], "kinetic_energy_percent": {"O": 81, "Ti": 19}}], "zero_point_energy_meV_per_atom": 61.9, "vibrational_free_energy_meV_per_atom": {"50 K": 62, "100 K": 60, "200 K": 50, "298 K": 32, "600 K": -59, "1000 K": -236}, "vibrational_entropy_J_per_K_mol_atoms": {"50 K": 1.4, "100 K": 5.3, "200 K": 13.7, "298 K": 20.9, "600 K": 36.1, "1000 K": 48.3}, "isochoric_heat_capacity_J_per_K_mol_atoms": {"50 K": 3.2, "100 K": 8.5, "200 K": 16.0, "298 K": 19.7, "600 K": 23.3, "1000 K": 24.3}, "isochoric_specific_heat_at_298_K_J_per_g_K": 0.385, "mean_on_site_force_constant_N_per_m": {"Pr": 208, "Ti": 456, "O": 181}, "rms_displacement_along_one_axis_at_298_K_Å": {"Pr": 0.068, "Ti": 0.067, "O": 0.084}, "rms_displacement_along_one_axis_at_0_K_Å": {"Pr": 0.032, "Ti": 0.038, "O": 0.057}, "rms_displacement_by_axis_at_298_K_Å": {"Pr": {"a": 0.071, "b": 0.061, "c": 0.072}, "Ti": {"a": 0.062, "b": 0.073, "c": 0.064}, "O": {"a": 0.085, "b": 0.075, "c": 0.091}}}, "ground_state": {"method": "r²SCAN", "program": "our DFT code", "energy_above_hull_meV_per_atom": 0, "magnetic_order_without_4f_moments": "none"}, "notes_on_the_results": {"notes": ["The zone's boundary is listed only where a wave doubles the cell. The softest mode there has 68% of its kinetic energy on Pr, 19% on O and 12% on Ti, and moves the atoms mostly along a. O moves furthest."]}, "run_times": {"this_property": ["Our DFT code, r²SCAN single point (32 atoms, 32 k-points): 32 s on 4 vCPUs (AMD EPYC).", "Our DFT code, r²SCAN single point, 128 runs: from 16 s (32 atoms, 32 k-points) to 61 s (64 atoms, 16 k-points) on 16 vCPUs, summing to 83 min.", "Our DFT code, r²SCAN DFPT permittivity and Born charges with their ground state (32 atoms, 20 k-points, 80-point k-mesh for the field's response in a reduced basis): 5.0 min on 16 vCPUs (AMD EPYC).", "phonopy, phonon spectrum and thermal properties from given force constants (32 atoms): 13 s on 4 vCPUs (Intel Xeon).", "phonopy, phonon density of states from given force constants (32 atoms): 2 s on 4 vCPUs (Intel Xeon).", "phonopy, phonon dispersion from given force constants (32 atoms): 3 s on 4 vCPUs (Intel Xeon).", "Together these used 23 vCPU-hours."]}}